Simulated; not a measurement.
{"step": "CH3CH(CH3)OH* → CH3CH(CH3)O* + H*", "covered_by": "O*, 12 in the cell, or 10.7 a nm²", "face": "Mo(110)", "about": "Part of a network of reactions for the thermal atomic layer deposition of Mo on itself. The slab was cut from the crystal at rev-vdW-DF2's lattice (a = 3.149 Å), and is 6.7 Å thick, with its lowest 50% of atoms held. In rev-vdW-DF2's tests of this slab with Cl, CO and an adatom, a finer k-mesh than the energies' moved an energy of adsorption by up to 0.03 eV (1.5%), a wider cell (where the site was the same) by 0.02 eV (0.8%), and more held layers by 0.02 eV (0.9%), where the percentages are of those energies' mean size. ", "method": "Plane-wave PAW DFT in our DFT code. rev-vdW-DF2 made the structures and vibrations, from starts that learned potentials proposed, and r²SCAN+rVV10, optB88-vdW and RPBE are single points on those structures. optB88-vdW is close kin to rev-vdW-DF2, so their agreement shows little. RPBE has no dispersion, so it binds large fragments too weakly, to the slab and to each other. A star marks what is adsorbed. Energies are electronic, with no zero-point energy unless they say so. PET-MAD ran with D3 dispersion. The slab is Mo64, with its lowest 32 atoms held, in a cell of 1.12 nm² by 25 Å, with a dipole correction. Its k-mesh is 2×2 shifted for structures and 3×3 for energies, which are extrapolated from a Gaussian smearing of 0.2 eV. Each energy had a search for lower electronic states. rev-vdW-DF2's also tested for a magnet, and the other methods have spin only where it found one. In a bond or a structure the slab's atoms are marked (s) and the layer's (l), and z is from the slab's highest atom under the layer alone. Atoms count as bonded within 1.22 times the sum of their covalent radii plus 0.1 Å, and hollows of different stacking aren't told apart. Wavenumbers are with the slab held still, so by the reduced mass the stretch of a bond to one of its atoms is too low, by up to about half where that atom is much the lighter. The layer is held still too, so the stretch of a heavy atom's bond to one of its light atoms can be several times too low. The layer's copies are spectators, and whatever the equation names is added to them. Every structure has that same count, which stay whole on the slab but are arranged anew, and its energy is taken against the layer alone, as its own search arranged it, which needn't be the lowest way. What is added can squeeze the spectators into the rest of a small cell, which can cost more than on a wide face at this coverage. Only a metal atom that is added, bare or in a complex, may bond to spectators, and not if one of its ligands is their like. Any other bond to one counts as another species, and so as another step. Whether such a layer would form, or last at a process's temperature, isn't tested here. Each reactant and product is at its lowest found, in a cell of its own with the whole layer.", "the_layer_alone_in_rev-vdW-DF2": {"copies_by_their_bonds": {"O to 3 Mo": 11, "O to 4 Mo": 1}}, "search": "The learned potential PET-MAD began 18 scans and 40 guesses with the bonds half made, tried tops in 96 further arrangements of the spectators, and refined the lowest. DFT tried 3 of its lowest paths, and a lower one may exist. Moves between sites, of the spectators too, are taken to be faster than the step.", "known_errors": ["Against 15 barriers of small molecules on Ru, Rh, Ir and NiAl, derived from measurements (three are those of functionals that match molecular beams, one of them RPBE), the mean absolute error was 0.41 eV (46% of the mean size) in rev-vdW-DF2, 0.50 (55%) in r²SCAN+rVV10, 0.35 (39%) in optB88-vdW and 0.16 (18%) in RPBE. On average rev-vdW-DF2 put the 7 from the gas 0.56 eV (77%) too low, the 5 splittings on the surface 0.29 eV (31%) too low and the 3 recombinations 0.28 eV (22%) too high. In rev-vdW-DF2, 29 differences between them of over 0.2 eV (0.87 on average) were 58% off, and 86% had the right sign. So rev-vdW-DF2 missed our pass mark (0.2 eV and 25%, with differences under 50% off and 85% right in sign). RPBE met it. Trends between faces are barely tested. No measured case had a halogen, a precursor or a large ligand, or was on Mo or a silicide.", "That check is of clean faces. Among spectators only two values were checked, water's binding among O on Ru and CO's barrier to burning among O on Rh (with 0.44 of a layer, against the measured 0.5), and the mean absolute error was 0.18 eV (20% of the mean size) in rev-vdW-DF2, 0.33 (37%) in r²SCAN+rVV10, 0.18 (21%) in optB88-vdW and 0.27 (30%) in RPBE. These are too few for a pass.", "A lower arrangement may exist. A fragment that is no step's reactant has seldom had such a start.", "Of 161 random states and tops on covered faces, a search twice as long from another seed found one lower by over 0.1 eV for 29 (18%), by 1.12 eV at most, and only a higher one for 25. It found one for 1 of the 2 that had none.", "In 14 random cases with no spin in the narrower cells, VASP's r²SCAN+rVV10 gave the saddles' heights over their two ends within 0.008 eV of this program's on average (1.0% of their mean size), and 0.04 eV at worst."], "outcome": "The top is a saddle that was converged on DFT's forces, with a negative curvature along its mode. DFT relaxations from its two sides gave the structures before and after it. Those could stop at 0.05 eV/Å, so either may be a shelf and no true minimum.", "top_above_the_reactants_eV": {"covered": {"rev-vdW-DF2": 0.7, "r²SCAN+rVV10": 0.76, "optB88-vdW": 0.78, "RPBE": 0.8, "range": "0.10 eV, 13% of their mean size (0.08 eV without RPBE)"}, "clean": {"rev-vdW-DF2": 0.28, "r²SCAN+rVV10": 0.29, "optB88-vdW": 0.3, "RPBE": 0.37}}, "top_above_the_free_molecule_eV": {"covered": {"rev-vdW-DF2": -0.63, "r²SCAN+rVV10": -0.76, "optB88-vdW": -0.68, "RPBE": 0.53, "range": "1.29 eV, 198% of their mean size (0.13 eV without RPBE)", "signs": "differ, but only by RPBE's"}, "clean": {"rev-vdW-DF2": -0.75, "r²SCAN+rVV10": -0.9, "optB88-vdW": -0.78, "RPBE": 0.24}}, "rise_of_the_top_from_the_clean_face_eV": {"rev-vdW-DF2": 0.11, "r²SCAN+rVV10": 0.14, "optB88-vdW": 0.1, "RPBE": 0.29, "range": "0.19 eV, 119% of their mean size (0.04 eV without RPBE)", "signs": "agree"}, "rates": {"about": "By transition-state theory, at kT/h over the highest in free energy of the top and the two sides, with no tunnelling, diffusion or count of equivalent paths. Where two fragments meet, a constant is per site, and is to be multiplied by both coverages. The adsorbate's atoms vibrate harmonically on a rigid slab, with imaginary modes and those under 50 cm⁻¹ raised to that, which understates the entropy of what is loosely bound. They leave out the layer's own vibrations and the entropy of its arrangements. The products apart have no energy here, so no rise to them is counted.", "°C": [200, 300, 400], "forward": {"rev-vdW-DF2_zero_point_change_to_the_top_eV": -0.2, "rev-vdW-DF2_prefactor_over_the_top_at_300_°C_per_s": "6.6e+12", "log10_rate_constant_per_s": {"rev-vdW-DF2": [7.4, 8.4, 9.1], "r²SCAN+rVV10": [6.8, 7.9, 8.7], "optB88-vdW": [6.6, 7.7, 8.5], "RPBE": [6.3, 7.5, 8.3], "range": [1.1, 0.9, 0.8], "range_without_RPBE": [0.8, 0.7, 0.6]}}, "from_the_gas": {"about": "Of an ideal gas that is trapped at every collision, and then either leaves or takes this step, on 15 sites a nm². It assumes a free way to where the path begins, which may be a ready hole in the layer, so the real chance may be orders of magnitude lower.", "collisions_per_site_and_s_at_10_Pa": [10000.0, 9500.0, 8700.0], "log10_chance_per_collision_if_the_way_in_is_free": {"rev-vdW-DF2": [0.0, 0.0, 0.0], "r²SCAN+rVV10": [0.0, 0.0, 0.0], "optB88-vdW": [0.0, 0.0, 0.0], "RPBE": [-8.9, -8.0, -7.3], "range": [8.9, 8.0, 7.3], "range_without_RPBE": [0.0, 0.0, 0.0]}}}, "in_rev-vdW-DF2": {"apart": {"CH3CH(CH3)OH*": "O to 2 Mo", "H*": "H to 2 Mo"}, "along_the_path": {"before": {"eV_against_the_top_on_the_structures_mesh": -0.71, "parting_O11–H12_Å": 0.98, "bonded": "O to 2 Mo"}, "top": {"eV_against_the_top_on_the_structures_mesh": 0.0, "parting_O11–H12_Å": 1.3, "bonded": "O to 2 Mo"}, "after": {"eV_against_the_top_on_the_structures_mesh": -1.64, "parting_O11–H12_Å": 3.19, "bonded": "O to 3 Mo; H to 2 Mo"}}, "at_the_top": {"bonds_to_the_slab_Å": {"O11–Mo(s)": [2.15, 2.26]}, "own_bonds_Å": {"C1–C5": 1.51, "C5–C7": 1.51, "C5–O11": 1.49}, "bader_charge_e": -0.3, "bader_charges_e": {"C1": 0.03, "C5": 0.38, "C7": 0.02, "O11": -1.04}, "work_function_eV": {"the_layer_alone": 5.94, "with_it": 5.24}, "wavenumbers_cm-1": "1481i 52 66 71 181 201 221 232 273 390 484 518 752 871 891 909 920 1040 1073 1130 1159 1304 1314 1357 1374 1422 1427 1440 1448 2934 2946 2953 3012 3016 3024 3045", "to_the_nearest_spectators_Å": ["H12–O(l) 2.64", "O11–O(l) 2.65", "H6–O(l) 2.75"], "structure_Å": "C1 0.00 0.00 3.80; H2 -0.41 1.01 3.91; H3 1.00 0.08 3.35; H4 0.09 -0.45 4.79; C5 -0.91 -0.86 2.95; H6 -0.47 -1.86 2.79; C7 -2.33 -0.98 3.47; H8 -2.31 -1.45 4.46; H9 -2.80 0.01 3.55; H10 -2.94 -1.62 2.81; O11 -0.96 -0.26 1.58; H12 -1.27 0.97 1.29; Mo(s) -2.15 -0.44 -0.20; Mo(s) 0.58 -0.34 -0.07; O(l) -3.88 0.85 0.95; O(l) 1.08 1.35 1.05; O(l) 0.07 -3.93 1.06"}}, "doubts": ["The barrier to getting through the layer from the gas has no estimate here, and may be what limits this step."], "run_times": ["a search for a fragment's layers with the learned potential PET-MAD (89 atoms): 1,288 s on 16 vCPUs (AMD EPYC).", "anneals by molecular dynamics, and relaxations with a learned potential, and not DFT (76 atoms): 125 s on one shared H100.", "relaxations with a learned potential, and not DFT (76 atoms): 2 s on one shared H100.", "rev-vdW-DF2 relaxation of a slab in our DFT code, 5 runs (76 atoms): 40 to 125 s each on 16 vCPUs (AMD EPYC).", "rev-vdW-DF2 single point on a slab in our DFT code, with a search for lower electronic states, 4 runs (76 to 88 atoms): 20 to 1,435 s each on 16 vCPUs (AMD EPYC, Intel Xeon).", "a search for a fragment's poses with the learned potential PET-MAD (76 atoms): 435 s on 16 vCPUs (AMD EPYC).", "a search for a step's saddles with the learned potential PET-MAD, 2 runs (76 to 88 atoms): 920 to 2,952 s each on 16 vCPUs (AMD EPYC, Intel Xeon).", "a search for a fragment's poses among spectators with the learned potential PET-MAD (88 atoms): 478 s on 16 vCPUs (Intel Xeon).", "rev-vdW-DF2 search for a saddle and its ends in our DFT code, with the learned potential PET-MAD choosing the steps (88 atoms): 1,132 s on 16 vCPUs (AMD EPYC).", "r²SCAN+rVV10 single point on a slab in our DFT code, with a search for lower electronic states, 2 runs (76 to 88 atoms): 150 to 332 s each on 16 vCPUs (AMD EPYC).", "optB88-vdW single point on a slab in our DFT code, with a search for lower electronic states, 2 runs (76 to 88 atoms): 68 to 105 s each on 16 vCPUs (AMD EPYC).", "RPBE single point on a slab in our DFT code, with a search for lower electronic states, 2 runs (76 to 88 atoms): 35 to 81 s each on 16 vCPUs (AMD EPYC, Intel Xeon).", "rev-vdW-DF2 force constants of an adsorbate by finite differences in our DFT code, 2 runs (88 atoms): 664 to 1,889 s each on 16 vCPUs (AMD EPYC, Intel Xeon)."]}